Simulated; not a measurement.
{"formula": "MgCoF4", "space_group": "I-42m", "property": "electric field gradients and quadrupole couplings", "method": {"name": "r²SCAN+U (U = 2.3 eV on Co)", "program": "dft", "known_error": "In our tests on 74 crystals, none a known magnet or with a U, 83 quadrupole couplings lay typically 10% from the measured ones, but small ones can be far off, and in four salts with nearly degenerate d orbitals Fe's Mössbauer splittings were mostly 1.6 to 3 times too large."}, "notes": ["The gradients are for atoms at rest. Vzz is the tensor's principal value of largest size. A coupling is the size of eQVzz/h, for the isotope's tabulated quadrupole moment Q (Stone, IAEA, INDC(NDS)-0833, 2021). A site's number counts its element's sites in the structure's order.", "The gradients are those of the magnetic state, whose order, uneven filling of the orbitals or slight distortion can give a site a gradient or an asymmetry that the structure's symmetry forbids. Where it makes a site's atoms differ, the largest is given. An NQR line leaves out the hyperfine field of that order, which would split it.", "The remaining notes are on the crystal's structure and ground state.", "In our tests on five chlorides and bromides, the gap in r²SCAN with a U was up to 1.5 eV too narrow. We have tested no fluoride, whose gap may be several eV too narrow.", "r²SCAN+U can choose the wrong magnetic order, or give one to a crystal that really has none."], "caution": "The crystal's structure or ground state is in some doubt; see the notes after the results.", "structure": {"cell": {"a": 4.953, "c": 10.457}, "sites": [["Mg", "4c", 0, 0.5, 0], ["Co", "4e", 0, 0, 0.2251], ["F", "8i", 0.2243, 0.2243, 0.0856], ["F", "8i", 0.2275, 0.2275, 0.343]], "relaxed_in": "r²SCAN+U (U = 2.3 eV on Co)", "starting_structure": "a calculated one from the Alexandria database"}, "values": {"sites": {"Mg": {"Vzz_1e21_V_per_m2": -1.46, "asymmetry": 0.77, "isotope": "25Mg", "quadrupole_coupling_size_MHz": 7.05, "highest_NQR_line_MHz": 1.94}, "Co": {"Vzz_1e21_V_per_m2": -6.61, "asymmetry": 0.39, "Vzz_axis": "at right angles to c", "isotope": "59Co", "quadrupole_coupling_size_MHz": 67.1, "highest_NQR_line_MHz": 14.2}, "F1": {"Vzz_1e21_V_per_m2": -4.49, "asymmetry": 0.05}, "F2": {"Vzz_1e21_V_per_m2": 5.1, "asymmetry": 0.6}}}, "ground_state": {"method": "r²SCAN+U", "program": "dft", "energy_above_hull_meV_per_atom": 81, "magnetic_order": "antiferromagnetic"}, "notes_on_the_results": {"notes": ["By Löwdin's projections, Co's d orbitals hold 7.18 electrons, and dxy + dx²−y² − (dxz + dyz)/2 − dz² is −0.20, with z along the axis of Vzz. These counts move charge from anions to cations, so they compare only between sites with like neighbours, and to about 0.03 electron. A positive imbalance makes Vzz more positive, but uneven p orbitals, which aren't counted, often outweigh it.", "The remaining notes are on the crystal's structure and ground state.", "Another structure of this formula, one from Alexandria in space group I4_1md, lies 79 meV per atom below the crystal.", "The electrons with a U may settle in several states, and this is the lowest that a search found in this cell."]}, "run_times": {"this_property": ["r²SCAN+U single point with electric field gradients (12 atoms, 288 k-points, spin-polarised): 53 s on 4 vCPUs (AMD EPYC).", "r²SCAN+U single point (12 atoms, 288 k-points, spin-polarised): 68 s on 4 vCPUs (AMD EPYC).", "Together these used 8.1 vCPU-minutes."]}}